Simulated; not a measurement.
{"formula": "NaLiAg2Cl4", "space_group": "Pmn2_1", "property": "spin–orbit splittings at the band edges", "method": {"name": "r²SCAN with spin–orbit coupling", "program": "dft", "known_error": "In our tests on 11 semiconductors with no atom heavier than tellurium, r²SCAN's split-off energies were typically 5% under the measured ones (in Carrier and Wei, arXiv:cond-mat/0403409), while its gaps are usually too narrow, and its spin splittings have had only one test against measurement (Sakano et al., arXiv:1205.3005)."}, "notes": ["The bands, and so the gap, were made self-consistent with spin–orbit coupling, with no atom moved.", "Coordinates of k are in the reciprocal axes of the conventional cell.", "The remaining notes are on the crystal's structure and ground state.", "r²SCAN+rVV10 puts Cu's and Ag's filled d levels too high, so such a compound's gap is typically 1 to 2 eV too narrow, and can close."], "caution": "The crystal's structure or ground state is in some doubt; see the notes after the results.", "structure": {"cell": {"a": 10.818, "b": 5.473, "c": 5.473}, "sites": [["Na", "2a", 0, 0.2509, 0], ["Li", "2a", 0, 0.7567, 0.4945], ["Ag", "4b", 0.25, 0.2499, 0.5005], ["Cl", "2a", 0, 0.2475, 0.5003], ["Cl", "2a", 0, 0.7506, 0.003], ["Cl", "4b", 0.2346, 0.7496, 0.5009]], "relaxed_in": "r²SCAN+rVV10", "starting_structure": "a calculated one from the Alexandria database"}, "values": {"r²SCAN_gap_without_the_coupling_eV": 1.92, "r²SCAN_gap_with_the_coupling_eV": 1.9, "valence_top_at": "zone-boundary point k = (0, 0.5, 0.5)", "conduction_bottom_at": "Γ", "valence_spin_splitting_meV": 0, "conduction_spin_splitting_meV": 0, "conduction_spin_splitting_coefficient_α_eV_Å": "under 0.05"}, "ground_state": {"method": "r²SCAN+rVV10", "program": "dft", "energy_above_hull_meV_per_atom": 20, "magnetic_order": "none"}, "notes_on_the_results": {"notes": ["Without the coupling, neither edge is a threefold level that lies clear of the other bands, so no split-off energy is given.", "Spins at the valence edge: the band's two branches lie within 1 meV of each other. At the zone-boundary point k = (0, 0.5, 0.5) the level is fourfold, or nearly, so no one linear coefficient describes it.", "Spins at the conduction edge: the band's two branches lie within 1 meV of each other. Near Γ they have no splitting that is linear in k, or one with a coefficient under 0.05 eV Å.", "The remaining notes are on the crystal's structure and ground state.", "The crystal's relaxation moved far from the starting structure.", "The crystal's structure is within 0.1 Å of space group I4/mmm."]}, "run_times": {"this_property": ["r²SCAN single point, 2 runs (16 atoms): 16 s (36 k-points) and 30 s (144 k-points) on 4 vCPUs (Intel Xeon).", "r²SCAN single point with band energies (16 atoms, 36 k-points, bands at 72 k-points): 10 s on 16 vCPUs (AMD EPYC).", "r²SCAN single point with band energies (16 atoms, 36 k-points, bands at 15 k-points): 22 s on 4 vCPUs (Intel Xeon).", "r²SCAN+SOC single point with band energies (16 atoms, 36 k-points, with a search for the band edges over many further k-points): 41 s on 16 vCPUs (AMD EPYC).", "Together these used 18 vCPU-minutes."]}}